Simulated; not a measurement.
{"formula": "CaNiPuS3", "space_group": "Cmcm", "property": "relaxed structure and formation energy", "method": {"name": "r²SCAN", "program": "dft", "known_error": "On compounds of Pa to Cm in our tests, with or without rVV10, it missed over 50 measured formation enthalpies by 0.07 to 0.08 eV per atom and 147 volumes by 2.2% on average."}, "notes": ["A learned potential took the relaxation's first steps, and DFT finished it. No distortion of lower symmetry was looked for, except any that an order of spins or orbitals brings, so the crystal may be unstable against one.", "The values with spin–orbit coupling rest on a further run, with no atom moved and the spins started along c. All the others leave it out. With Pa to Cm we haven't tested the coupling's effect on the formation energy against measurement, and it can differ much between functionals and between programs.", "The hull is built from a list of measured and predicted phases of these elements, in the same method. Most of those were relaxed by a learned potential and then loosely by DFT, which in a few left the potential's cell as it was.", "In our tests the cohesive energies of 22 transition metals missed by 0.4 eV per atom on average, and a compound carries its elements' errors in proportion.", "In our tests the cohesive energies of Th to Cm missed by up to 1 eV per atom.", "The density takes Pu's mass number as 244.", "The states at the Fermi level are averaged over about 0.1 eV.", "A label such as S1 counts that element's sites, in the structure's order.", "Our list of phases has no other structure of this formula, so none was compared.", "A partly filled 5f shell has several states in r²SCAN, and a calculation can end in one that is up to 0.1 eV per atom above the lowest, with another gap and another ranking of the magnetic orders. In our tests, r²SCAN's volumes for metals with moments on plutonium ran from 6% too small to 10% too large.", "The moments on plutonium are the spins alone, without the orbital moment, which opposes the spin and is usually as large or larger. The real moments on plutonium, and their order, may be quite different, and in many such metals they vanish. With five 5f electrons plutonium's real moment is about 1 μB at most, and with six it is zero, so a larger spin here doesn't mean a larger real moment.", "Plutonium has no stable isotope, so this crystal is radioactive.", "DFT can miss strong correlation in the 5f bands of plutonium, so the real states at the Fermi level may be quite different.", "Without a U, r²SCAN can turn an insulating sulfide or selenide with moments into a metal, as r²SCAN did GaV₄S₈ in our tests, though most such metals had no gap in HSE06 either.", "r²SCAN can give a metal moments that are too large, or that the real one lacks, and can choose the wrong order."], "caution": "Some of these results are doubtful; see the notes after them.", "structure": {"cell": {"a": 3.81, "b": 12.565, "c": 10.227}, "sites": [["Ca", "4c", 0, 0.2507, 0.25], ["Ni", "4c", 0, 0.5224, 0.25], ["Pu", "4a", 0, 0, 0], ["S", "4c", 0, 0.9197, 0.25], ["S", "8f", 0, 0.3581, 0.5829]], "relaxed_in": "r²SCAN", "before_relaxation": {"source": "a calculated one from the Alexandria database", "space_group": "Cmcm", "cell": {"a": 3.845, "b": 12.373, "c": 10.214}, "sites": [["Ca", "4c", 0, 0.2501, 0.25], ["Ni", "4c", 0, 0.523, 0.25], ["Pu", "4a", 0, 0, 0], ["S", "4c", 0, 0.9219, 0.25], ["S", "8f", 0, 0.3593, 0.5797]]}}, "values": {"formation_energy_eV_per_atom": -1.748, "energy_above_hull_meV_per_atom": 65, "cohesive_energy_eV_per_atom": 4.89, "band_gap_eV": 0.0, "states_at_fermi_level_per_eV_per_atom": 0.57, "unenhanced_sommerfeld_coefficient_mJ_per_K2_per_mol_of_atoms": 1.35, "density_g_per_cm3": 5.96, "volume_Å3_per_atom": 20.4, "magnetic_order": "ferrimagnetic", "kind_of_order_is_decided_in_this_method": false, "net_moment_μB_per_formula_unit": 4.0, "formation_energy_with_spin_orbit_eV_per_atom": -1.743, "band_gap_with_spin_orbit_eV": 0.0, "states_at_fermi_level_with_spin_orbit_per_eV_per_atom": 0.69, "dimensions_of_bonding": 3, "is_polar": false, "nearest_neighbours_Å": {"Ni–S": 2.28, "Pu–S": 2.74, "Ca–S": 2.85}, "neighbours": {"Ca": "8 S (2 at 2.85, 4 at 2.90 and 2 at 3.66 Å) and 3 Ni (1 at 3.41 and 2 at 3.44 Å) [1 more S at 4.16 Å]", "Ni": "4 S (2 at 2.28 and 2 at 2.30 Å) and 4 Pu at 3.20 Å [NiS₄ tetrahedron, angles 97 to 112°]", "Pu": "6 S (4 at 2.74 and 2 at 2.75 Å) and 4 Ni at 3.20 Å [PuS₆ octahedron]", "S1": "2 Ni at 2.30 Å (112° apart), 2 Pu at 2.75 Å and 2 Ca at 2.85 Å", "S2": "1 Ni at 2.28 Å, 2 Pu at 2.74 Å and 3 Ca (2 at 2.90 and 1 at 3.66 Å)"}, "shortest_distances_of_other_pairs_Å": {"Ca–Ca": 3.81, "Ni–Ni": 3.81, "Pu–Pu": 3.81}, "lowest_mixture_of_other_formulas": [{"formula": "Pu2S3", "space_group": "Pnma", "share_of_atoms": 0.417, "formation_energy_eV_per_atom": -2.167, "structure_is_by_analogy": true}, {"formula": "CaS", "space_group": "Fm-3m", "share_of_atoms": 0.333, "formation_energy_eV_per_atom": -2.461, "structure_is_from": "the Materials Project"}, {"formula": "Ni3S2", "space_group": "R32", "share_of_atoms": 0.208, "formation_energy_eV_per_atom": -0.432, "structure_is_from": "the Materials Project"}, {"formula": "Ni", "share_of_atoms": 0.042}], "energy_above_that_mixture_meV_per_atom": 65}, "notes_on_the_results": {"notes": ["Through its 8 S, Ca shares faces with 2 Ca, edges with 4 Ca, 3 Ni and 6 Pu, and corners with 4 Ni and 4 Pu. Through its 4 S, Ni shares edges with 3 Ca and 4 Pu, and corners with 4 Ca and 2 Ni (Ni–S–Ni 112°). Through its 6 S, Pu shares edges with 6 Ca, 4 Ni and 2 Pu, and corners with 4 Ca and 2 Pu (Pu–S–Pu 137°).", "The formation energy is relative to fcc Ca, ferromagnetic fcc Ni, distorted δ-Pu (not its usual form, antiferromagnetic in r²SCAN, unlike the real metal) and orthorhombic S₈.", "The magnetic order is undecided, since the lowest states are too close to rank with confidence."]}, "run_times": {"relaxation_and_ground_state": ["The learned potential PET-OMat, first guess at the structure, which DFT may not use (12 atoms): 8 s on 4 vCPUs (AMD EPYC).", "r²SCAN single point, 4 runs (12 atoms, spin-polarised): from 2.0 min (162 k-points, light settings) to 4.0 min (48 k-points) on 4 vCPUs (Intel Xeon), summing to 12 min.", "r²SCAN single point, 14 runs (spin-polarised): from 37 s (12 atoms, 180 k-points, light settings) to 8.8 min (12 atoms, 432 k-points) on 16 vCPUs, summing to 44 min.", "r²SCAN relaxation, 4 runs (spin-polarised): from 2.8 min (12 atoms, 180 k-points, 6 steps) to 10 min (12 atoms, 432 k-points, 6 steps) on 16 vCPUs (Intel Xeon), summing to 20 min.", "r²SCAN single point with band energies, 3 runs (12 atoms, 432 k-points, spin-polarised): from 2.7 min (bands at 7 k-points) to 3.5 min (bands at 168 k-points) on 16 vCPUs (Intel Xeon), summing to 8.9 min.", "r²SCAN single point with density of states (12 atoms, 96 k-points, 768-point k-mesh for the density of states, spin-polarised): 81 s on 16 vCPUs (Intel Xeon).", "r²SCAN+SOC single point with density of states (12 atoms, 96 k-points, 768-point k-mesh for the density of states): 23 min on 16 vCPUs (Intel Xeon).", "Together these used 27 vCPU-hours."]}}